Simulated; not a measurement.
{"property": "core-level binding energies and their shifts (XPS)", "surface": "hydroxylated α-Al₂O₃(1-102), with 4.1 terminal OH and 4.1 bridging OH per nm²", "species": "SiH2Cl2 (dichlorosilane), after a reaction on the surface. It is split into ClH2Si (bonded to the surface's O) and Cl (bonded to the surface's Al). Within the adsorbate 1 Si–Cl bond opened.", "structure_from": "r²SCAN+rVV10 in our DFT code relaxed it, after a search with a learned potential. That search was for the whole adsorbate and met this product on the way, so other products may lie lower, and the barrier to it wasn't calculated. In that functional it lies at -1.84 eV from the clean slab and the free adsorbate.", "series": ["Core levels of the products of the adsorption of the chlorosilanes on hydroxylated α-Al₂O₃(1-102), with 4.1 terminal OH and 4.1 bridging OH per nm², changing the number of Cl", "Core levels of the products of the adsorption of SiH2Cl2 on hydroxylated Al₂O₃, changing its form and face", "Core levels of the products of the adsorption of SiH2Cl2 on α-Al₂O₃(1-102), changing how the surface is ended"], "slab": "The slab was cut from the bulk crystal, with 3 layers of five planes, of which the lowest is held. Water was split on it, at places that were sought with the learned potential PET-MAD and ranked in r²SCAN+rVV10. Its back has the same ending, which is held too. Here its cell has 22 H, 100 O, 60 Al, Si and 2 Cl in all, on 1.22 nm², which makes 0.82 of the added species per nm². The clean face is metastable, as a rearranged form of a slab of 180 atoms lies about 0.3 eV lower in r²SCAN+rVV10.", "definition": "A binding energy is the energy that takes one electron out of that atom's core shell, with the other electrons relaxed and the nuclei held, as in the main line of an X-ray photoelectron spectrum (XPS). It counts from the clean face's vacuum level, with the substrate's own lines held where they are on the clean face, as spectra are aligned in practice. A measured spectrum counts from the sample's Fermi level, and so lies several eV lower, so it's the distances between the lines here, the substrate's included, that compare with one. A shift is this line less the other, so that a positive one is a higher binding energy. Its initial-state part is the change in the depth of the shell's Kohn–Sham level without a hole, and its final-state part is the rest, which is negative where the hole is better screened. Satellites, multiplets and vibrations are left out.", "method": "Plane-wave PAW DFT in VASP 6.6.1, in r²SCAN, HSE06 and PBEsol, all on that one structure, with a cutoff of 450 eV, real-space projectors, Gaussian smearing of 0.05 eV, the Γ point, and the Coulomb kernel cut off across the vacuum. The PAW files are H, O, Al_GW, Si_GW and Cl_GW. Each energy is the difference of two self-consistent total energies, with and without the hole (ΔSCF). The hole is spherical and has no spin, and the rest of the core is frozen. The runs have no spin. The electron leaves the slab. Our own classical correction turns the thin slab, with a hole in every cell, into a thick solid with one hole. It treats the hole as a charge in a layered dielectric (after Komsa and Pasquarello, Phys. Rev. Lett. 110, 095505, 2013), whose permittivity is the slab's own answer to a field in r²SCAN. With a hole the bands' fillings are held, with few or no empty bands, so VASP's warnings of too few bands and of their order are expected. The energy is minimised until a step gains under 3 meV, or for at most 16 steps (twice, if those still gain over 30), in PBEsol from the ground state's orbitals, and then in each other functional from the last one's. That aims at the state which grows out of the ground state, though where the hole pulls an empty level down, electrons can drift into it. Charges are Bader's, from critic2, and count the hole's own. They're only a rough guide to a shift, since a hole makes its atom's basin swell, and the border between two atoms of one element moves easily. So a species' gain of Bader electrons overstates what the hole draws from the slab, most of all where its atom is bonded to the surface. A bond here is a distance within about 0.4 Å of the sum of two covalent radii. For H that is 0.3 Å, so a line's fragment may be named without an H that bridges to the surface.", "scale": "The calculation gives only differences, so each functional is made to match one measured line of each element, which no shift depends on: Si 2p3/2 at 107.1 eV in SiH4 gas (our estimate from the 107.3 eV that Ozaki et al., 2016 give for Si 2p, which we take for the doublet's centre); Cl 2p3/2 at 207.39 eV in HCl gas (as given by Beach, 1985); Al 2p3/2 at 72.7 eV from the Fermi level in aluminium (as given by Preobrajenski et al., 2021), with HSE06 made to match r²SCAN on AlCl3 gas instead; O 1s at 539.9 eV in H2O gas (as given by Ozaki et al., 2016). ", "known_errors": "Our lab check was on OH, water and small molecules on oxides, half of them on TiO₂. r²SCAN missed 14 measured shifts between two lines of one element in one sample by 0.30 eV on average, or 11% of their mean size (HSE06 by 0.31 eV and PBEsol by 0.29 eV), and by 1.1 at most, and had the right sign in 14 of the 14 of 0.2 eV or more. It missed 4 distances between lines of unlike elements by 0.34 eV on average, or 0.16% (HSE06 by 0.26 eV and PBEsol by 0.53 eV), and by 0.5 at most. That met our own marks. It had no case like this one, with such a species on this sort of substrate, so these values' errors may be larger. The scale of Al is set in a metallic crystal, and carries over to other materials less well. On such scales r²SCAN's binding energies of gases were off from measurements by -0.1 to +0.1 eV for Sn, -1.2 to -0.3 eV for Ti, -1.1 to -0.3 eV for Cr, +0.3 to +0.4 eV for Fe and +0.2 to +0.9 eV for Co (at most 0.3%), and no other element was tested. A distance between such a line and another element's has that error too, and shifts between like compounds should be surer. On the molecules by which we chose the PAW files, r²SCAN's shifts differed on average from those of all-electron PySCF, whose whole core relaxes, by 0.18 eV for Si (7%; 6 molecules; 0.11 eV in the final-state part alone), 0.09 eV for Cl (3%; 7 molecules; 0.03 eV in the final-state part alone), 0.15 eV for Al (6%; 6 molecules; 0.09 eV in the final-state part alone) and 0.03 eV for O (2%; 8 molecules; 0.05 eV in the final-state part alone). In tests on a few insulators and semiconductors, a line moved by 0.03 eV on average and 0.16 at most with the holes twice as far apart, at the same coverage (21 holes, in PBEsol); by 0.03 eV on average and 0.10 at most with a thicker slab (9 holes, in PBEsol); by 0.01 eV on average and 0.08 at most with a finer k-mesh (15 holes, in PBEsol); by 0.03 eV on average and 0.13 at most with a cutoff of 600 eV and exact projectors (9 holes, in r²SCAN). Between our thin slabs of one compound, the distance of the substrate's own lines from each other varies by up to about 0.4 eV (0.7 in SrTiO₃). No shift of a surface species from a free molecule was checked against measurements, and such a one also has the error of the face's vacuum level. The lines are for this coverage, and include the field of the species in the other cells. In three PBEsol tests outside metals, a quarter of the coverage moved a line by 0.14 to 0.37 eV, or 14 to 27% of the species' change to the vacuum level. A line also depends on its structure: bonds 0.02 Å shorter moved one molecule's Hf 4f by 0.22 eV.", "substrate": {"about": "Its own lines are of a hole on one atom near the clean slab's middle, which is only 6 Å under its outermost atoms, moved by their initial-state shifts to the mean of that element's atoms there.", "binding_energy_eV": {"Al 2p3/2": {"r²SCAN": 78.97, "HSE06": 78.89, "PBEsol": 78.68}, "O 1s": {"r²SCAN": 535.82, "HSE06": 535.76, "PBEsol": 535.87}}, "electronic_permittivity_in_the_slab's_middle_in_r²SCAN": 3.1, "change_of_the_vacuum_level_from_the_clean_face's_in_r²SCAN_eV": -0.1}, "lines": [{"line": "Si 2p3/2", "atom": "Si1", "which_is": "Si in ClH2Si, bonded to 2 H and Cl, and to O of the surface", "atoms_like_it_with_itself": 1, "bond_lengths_ang": {"H": [1.47, 1.47], "Cl": [2.07], "surface O": [1.65]}, "height_over_the_clean_face's_outermost_heavy_atom_ang": 1.3, "binding_energy_eV": {"r²SCAN": 108.21, "HSE06": 108.27, "PBEsol": 107.99}, "shifts": [{"from": "free SiH2Cl2's Si bonded to 2 H and 2 Cl", "eV": {"r²SCAN": -0.64, "HSE06": -0.61, "PBEsol": -0.75}, "initial-state_part_in_r²SCAN_eV": 0.25, "final-state_part_in_r²SCAN_eV": -0.89}], "in_r²SCAN": {"bader_charge_without_and_with_the_hole_e": [2.84, 2.25], "species'_gain_of_bader_electrons_with_the_hole": 0.26, "correction_for_the_hole's_images_already_included_eV": 3.09}}, {"line": "Cl 2p3/2", "atom": "Cl2", "which_is": "Cl, bonded to Al of the surface", "atoms_like_it_with_itself": 1, "bond_lengths_ang": {"surface Al": [2.35]}, "hydrogen_bonds": ["accepted from O, 2.49 Å from the H", "accepted from O, 1.77 Å from the H"], "height_over_the_clean_face's_outermost_heavy_atom_ang": 0.7, "binding_energy_eV": {"r²SCAN": 203.9, "HSE06": 203.86, "PBEsol": 203.9}, "shifts": [{"from": "free SiH2Cl2's Cl bonded to Si", "eV": {"r²SCAN": -2.55, "HSE06": -2.58, "PBEsol": -2.55}, "initial-state_part_in_r²SCAN_eV": -1.3, "final-state_part_in_r²SCAN_eV": -1.25}], "in_r²SCAN": {"bader_charge_without_and_with_the_hole_e": [-0.76, 0.02], "species'_gain_of_bader_electrons_with_the_hole": 0.19, "correction_for_the_hole's_images_already_included_eV": 2.98}}, {"line": "Cl 2p3/2", "atom": "Cl3", "which_is": "Cl in ClH2Si, bonded to Si", "atoms_like_it_with_itself": 1, "bond_lengths_ang": {"Si": [2.07]}, "height_over_the_clean_face's_outermost_heavy_atom_ang": 1.0, "binding_energy_eV": {"r²SCAN": 205.98, "HSE06": 205.96, "PBEsol": 205.87}, "shifts": [{"from": "free SiH2Cl2's Cl bonded to Si", "eV": {"r²SCAN": -0.48, "HSE06": -0.47, "PBEsol": -0.58}, "initial-state_part_in_r²SCAN_eV": 0.69, "final-state_part_in_r²SCAN_eV": -1.17}], "in_r²SCAN": {"bader_charge_without_and_with_the_hole_e": [-0.77, -0.01], "species'_gain_of_bader_electrons_with_the_hole": 0.13, "correction_for_the_hole's_images_already_included_eV": 3.06}}, {"line": "Al 2p3/2", "atom": "Al4", "which_is": "surface Al bonded to 5 O, and to Cl of the species", "atoms_like_it_with_itself": 1, "bond_lengths_ang": {"O": [1.78, 1.9, 1.94, 2.01, 2.02], "species Cl": [2.35]}, "height_over_the_clean_face's_outermost_heavy_atom_ang": -1.6, "binding_energy_eV": {"r²SCAN": 79.29, "HSE06": 79.24, "PBEsol": 78.99}, "shifts": [{"from": "the substrate's own line", "eV": {"r²SCAN": 0.32, "HSE06": 0.35, "PBEsol": 0.31}, "initial-state_part_in_r²SCAN_eV": 0.26, "final-state_part_in_r²SCAN_eV": 0.06}], "in_r²SCAN": {"bader_charge_without_and_with_the_hole_e": [2.5, 2.87], "correction_for_the_hole's_images_already_included_eV": 2.77}}, {"line": "O 1s", "atom": "O5", "which_is": "surface O bonded to H and Al, and to Si of the species", "atoms_like_it_with_itself": 1, "bond_lengths_ang": {"H": [1.04], "Al": [1.93], "species Si": [1.65]}, "hydrogen_bonds": ["donated to Cl, 1.77 Å from the H"], "height_over_the_clean_face's_outermost_heavy_atom_ang": 0.2, "binding_energy_eV": {"r²SCAN": 538.57, "HSE06": 538.52, "PBEsol": 538.48}, "shifts": [{"from": "the substrate's own line", "eV": {"r²SCAN": 2.75, "HSE06": 2.76, "PBEsol": 2.62}, "initial-state_part_in_r²SCAN_eV": 2.35, "final-state_part_in_r²SCAN_eV": 0.4}], "in_r²SCAN": {"bader_charge_without_and_with_the_hole_e": [-1.55, -0.91], "correction_for_the_hole's_images_already_included_eV": 2.98}}], "agreement_of_the_functionals": {"shifts_whose_sign_they_agree_on": 5, "shifts_whose_sign_they_disagree_on": 0, "their_mean_span": "0.09 eV, or 7% of the shifts' mean size"}, "clean_face's_top_atoms'_binding_energies_in_r²SCAN_eV": ["O bonded to H and Al, 0.0 Å deep: 536.35", "Al bonded to 6 O, 1.5 Å deep: 79.19", "O bonded to H and 3 Al, 1.3 Å deep: 537.24", "Al bonded to 5 O, 1.8 Å deep: 79.44", "O bonded to 3 Al, 1.4 Å deep: 534.99", "O bonded to 4 Al, 2.3 Å deep: 535.87", "Al bonded to 6 O, 3.1 Å deep: 79.00", "O bonded to 4 Al, 3.5 Å deep: 535.55", "O bonded to 4 Al, 3.5 Å deep: 536.12"], "structure": {"about": "In Å, with z along the outward normal. The atoms with lines are numbered, and the rest of the species and the slab's nearest atoms follow.", "cell_ang": [[10.798, 0.0, 0.0], [0.674, 11.272, 0.0], [0.0, 0.0, 26.0]], "atoms": ["Si1 0.00 0.00 0.00", "Cl2 -3.02 -2.44 -0.62", "Cl3 -0.80 1.88 -0.33", "Al4 -3.65 -2.41 -2.88", "O5 -0.66 -1.00 -1.13", "H 1.46 0.07 -0.14", "H -0.47 -0.42 1.33", "H -1.47 -1.59 -0.84", "O -4.65 -0.95 -2.69", "O -2.08 -1.60 -3.58", "Al -0.26 -1.43 -2.97", "O -5.09 -3.67 -2.56", "O -2.86 -4.13 -3.57", "O -4.43 -2.53 -4.74", "H -2.52 0.25 -1.88", "H -4.71 -4.35 -1.91", "H -3.18 -4.92 -0.60", "H 1.38 3.33 -0.50", "Al -4.64 -4.41 -4.39", "O 1.59 -1.38 -2.59", "Al -5.48 -1.05 -4.36", "O -0.39 -3.24 -2.68", "Al -1.22 2.09 -3.07", "O -0.41 0.40 -3.55", "Al -1.39 -3.31 -4.33", "H 1.98 -2.06 -1.93", "O 2.03 1.27 -2.65", "O -2.70 0.88 -2.59", "O -3.64 -5.43 -1.27", "O -2.18 3.51 -2.68", "O 1.48 3.87 -1.29"]}, "run_times": ["the ground state of a slab in VASP, in PBEsol and then r²SCAN and then HSE06, with its answer to a field (185 atoms): 2,160 s on 16 vCPUs (Intel Xeon).", "a core hole of a slab in VASP, in PBEsol and then r²SCAN and then HSE06, 5 runs (185 atoms): 959 to 1,451 s each on 16 vCPUs (AMD EPYC, Intel Xeon)."]}